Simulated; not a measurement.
{"step": "SiCl2F2* → SiClF2* + Cl*", "face": "Ti₅Si₃(0001)", "about": "Part of a network of reactions for the thermal atomic layer deposition of Ti5Si3 on itself. The slab was cut from the crystal at rev-vdW-DF2's lattice (a = 7.444, c = 5.105 Å), and is 7.7 Å thick, with its lowest 53% of atoms held and Si and Ti outermost. In rev-vdW-DF2 it had the lowest surface energy of 13 endings of 3 low-index faces that aren't polar, each in its smallest cell, at chemical potentials midway between those of the film's equilibria with its two neighbouring solids. It's a magnet in rev-vdW-DF2, with up to 0.3 μB on an atom, and the learned potentials that proposed its structures take no spin. In rev-vdW-DF2's tests of this slab with Cl, CO and an adatom, a finer k-mesh than the energies' moved an energy of adsorption by up to 0.005 eV (0.2%), and more held layers by 0.08 eV (3.8%), where the percentages are of those energies' mean size. The moments lie in the slab's held underside, and the calculated crystal has none. They vary by a few μB a cell with the method and the k-mesh, at little cost in energy. r²SCAN+rVV10 would make the clean slab a stronger magnet, and 10 meV an atom lower than without spin, but that state isn't used.", "method": "Plane-wave PAW DFT in our DFT code. rev-vdW-DF2 made the structures and vibrations, from starts that learned potentials proposed, and r²SCAN+rVV10, optB88-vdW and RPBE are single points on those structures. optB88-vdW is close kin to rev-vdW-DF2, so their agreement shows little, and RPBE has no dispersion, so it binds large fragments too weakly. A star marks what is adsorbed. Each fragment is alone in its cell on a clean face, where a film that grows is crowded and rough. Energies are electronic, with no zero-point energy unless they say so. The slab is Ti54Si36, with its lowest 48 atoms held, in a cell of 1.44 nm² by 25 Å, with a dipole correction. Its k-mesh is 2×2 shifted for structures and 3×3 shifted for energies, which are extrapolated from a Gaussian smearing of 0.2 eV. Each energy had a search for lower electronic states. rev-vdW-DF2's also tested for a magnet, and the other methods have spin only where it found one. Wavenumbers are with the slab held still, so by the reduced mass the stretch of a bond to one of its atoms is too low, by up to about half where that atom is much the lighter. Reactants and products are each at their lowest found, and apart, from runs that aren't among those timed here. For a metal complex that any cycle doses, a whole silane, H2, O2, O3 and N2O, that is only among the forms in which it lands from the gas. Free molecules and solids were relaxed in rev-vdW-DF2 too, in cells and meshes of their own, and each method has one cutoff for them and the slab. Atoms count as bonded within 1.22 times the sum of their covalent radii plus 0.1 Å, and hollows of different stacking aren't told apart.", "search": "The learned potential PET-MAD began 18 scans and 40 guesses with the bonds half made, and refined the lowest, which it also tried at 24 other places. Another learned potential climbed from 32 copies of the lowest tops. DFT tried 3 of the lowest paths, and a lower one may exist. Moves between sites and conformers are taken to be faster than the step. One calculator jumped between all these structures, which is the likely cause of any warning on its trajectory's energy.", "known_errors": ["Against 15 barriers of small molecules on Ru, Rh, Ir and NiAl, derived from measurements (three are those of functionals that match molecular beams, one of them RPBE), the mean absolute error was 0.41 eV (46% of the mean size) in rev-vdW-DF2, 0.50 (55%) in r²SCAN+rVV10, 0.35 (39%) in optB88-vdW and 0.16 (18%) in RPBE. On average rev-vdW-DF2 put the 7 from the gas 0.56 eV (77%) too low, the 5 splittings on the surface 0.29 eV (31%) too low and the 3 recombinations 0.28 eV (22%) too high. In rev-vdW-DF2, 29 differences between them of over 0.2 eV (0.87 on average) were 58% off, and 86% had the right sign. So rev-vdW-DF2 missed our pass mark (0.2 eV and 25%, with differences under 50% off and 85% right in sign). RPBE met it. Trends between faces are barely tested. No measured case had a halogen, a precursor or a large ligand, or was on Mo or a silicide.", "A random 162 steps were searched again on PET-MAD alone, about three times as hard and from another seed. In rev-vdW-DF2 its top was over 0.1 eV lower (about 14% of a typical barrier) in 24, and that much higher in 11. Only 10 of the lower ones were converged saddles that lead to the products, and those were at most 0.5 eV lower.", "As a test of the program alone, VASP made r²SCAN+rVV10 single points on the same structures for 1099 steps of smaller fragments without spin. Its barriers differed from our DFT code's by a mean 0.004 eV (0.6% of their mean size), and by at most 0.03."], "outcome": "The top is a saddle that was converged on DFT's forces, with a negative curvature along its mode. DFT relaxations from its two sides gave the structures before and after it. Those could stop at 0.05 eV/Å, so either may be a shelf and no true minimum. The Si–Cl distance is already 2.85 Å in the minimum before this saddle, which is past what counts as a bond. DFT also followed that first stretch, and its top lies 0.28 eV lower in rev-vdW-DF2, though that is no converged saddle.", "top_above_the_reactants_eV": {"rev-vdW-DF2": 0.29, "r²SCAN+rVV10": 0.39, "optB88-vdW": 0.25, "RPBE": 0.14, "range": "0.25 eV, 93% of their mean size (0.14 eV without RPBE)"}, "top_above_the_free_molecule_eV": {"rev-vdW-DF2": -1.88, "r²SCAN+rVV10": -1.86, "optB88-vdW": -1.94, "RPBE": -0.82, "range": "1.12 eV, 69% of their mean size (0.08 eV without RPBE)", "signs": "agree"}, "reaction_energy_eV": {"rev-vdW-DF2": -1.84, "r²SCAN+rVV10": -1.9, "optB88-vdW": -1.8, "RPBE": -1.73, "range": "0.17 eV, 9% of their mean size (0.10 eV without RPBE)", "signs": "agree"}, "rates": {"about": "By transition-state theory, at kT/h over the highest in free energy of the top and the two sides, with no tunnelling, diffusion or count of equivalent paths. Where two fragments meet, a constant is per site, and is to be multiplied by both coverages. The adsorbate's atoms vibrate harmonically on a rigid slab, with imaginary modes and those under 50 cm⁻¹ raised to that, which understates the entropy of what is loosely bound.", "°C": [200, 300, 400], "forward": {"rev-vdW-DF2_zero_point_change_to_the_top_eV": -0.01, "rev-vdW-DF2_prefactor_over_the_top_at_300_°C_per_s": "8.7e+12", "log10_rate_constant_per_s": {"rev-vdW-DF2": [9.9, 10.4, 10.8], "r²SCAN+rVV10": [8.9, 9.6, 10.1], "optB88-vdW": [10.3, 10.8, 11.1], "RPBE": [11.4, 11.7, 11.9], "range": [2.5, 2.1, 1.8], "range_without_RPBE": [1.4, 1.2, 1.0]}}, "backward": {"rev-vdW-DF2_zero_point_change_to_the_top_eV": -0.01, "rev-vdW-DF2_prefactor_over_the_top_at_300_°C_per_s": "1.4e+13", "log10_rate_constant_per_s": {"rev-vdW-DF2": [-9.5, -5.5, -2.7], "r²SCAN+rVV10": [-11.1, -6.9, -3.9], "optB88-vdW": [-8.6, -4.8, -2.1], "RPBE": [-6.7, -3.3, -0.8], "range": [4.4, 3.6, 3.1], "range_without_RPBE": [2.5, 2.1, 1.8]}}, "from_the_gas": {"about": "Of an ideal gas that is trapped at every collision, and then either leaves or takes this step, on 15 sites a nm².", "collisions_per_site_and_s_at_10_Pa": [6900.0, 6300.0, 5800.0], "log10_chance_per_collision": {"rev-vdW-DF2": [0.0, 0.0, 0.0], "r²SCAN+rVV10": [0.0, 0.0, 0.0], "optB88-vdW": [0.0, 0.0, 0.0], "RPBE": [0.0, 0.0, 0.0], "range": [0.0, 0.0, 0.0], "range_without_RPBE": [0.0, 0.0, 0.0]}}}, "in_rev-vdW-DF2": {"apart": {"SiCl2F2*": "Si to 3 Ti; F to 1 Ti; Cl to 1 Ti (×2)", "Cl*": "Cl to 3 Ti", "SiClF2*": "Si to 3 Ti; F to 1 Ti; Cl to 1 Ti"}, "along_the_path": {"before": {"eV_against_the_top_on_the_structures_mesh": -0.28, "parting_Si2–Cl5_Å": 2.85, "bonded": "F to 1 Ti; Si to 3 Ti; Cl to 1 Ti (×2)"}, "top": {"eV_against_the_top_on_the_structures_mesh": 0.0, "parting_Si2–Cl5_Å": 3.47, "bonded": "Si to 2 Ti; Cl to 1 Ti (×2)"}, "after": {"eV_against_the_top_on_the_structures_mesh": -0.07, "parting_Si2–Cl5_Å": 3.66, "bonded": "Si to 1 Ti; Cl to 1 Ti (×2)"}}, "at_the_top": {"bonds_to_the_slab_Å": {"Si2–Ti(s)": [2.67, 2.89], "Cl4–Ti(s)": [2.53], "Cl5–Ti(s)": [2.25]}, "own_bonds_Å": {"F1–Si2": 1.63, "Si2–F3": 1.6, "Si2–Cl4": 2.2}, "bader_charge_e": -1.23, "bader_charges_e": {"F1": -0.86, "Si2": 1.75, "F3": -0.85, "Cl4": -0.71, "Cl5": -0.56}, "work_function_eV": {"clean": 4.54, "with_it": 5.17}, "d_band_centre_of_the_bonded_atoms_when_clean_eV": 0.95, "moment_of_the_cell_μB": {"clean": 2.07, "with_it": 1.61}, "largest_move_of_a_slab_atom_Å": 0.39, "wavenumbers_cm-1": "57i 53 66 70 88 118 156 166 184 248 298 365 383 772 846", "structure_Å": "F1 0.00 0.00 2.61; Si2 0.78 1.36 2.15; F3 1.69 1.57 3.45; Cl4 -0.70 2.95 2.49; Cl5 3.52 3.47 2.29; Ti(s) 1.25 0.24 -0.23; Ti(s) -0.37 2.89 -0.01; Ti(s) 2.99 2.98 0.17"}}, "doubts": ["Some of these results are doubtful; see the notes after them."], "notes_on_the_results": {"doubts": ["SiCl2F2* has no spin in r²SCAN+rVV10, which would make the slab a stronger magnet. Its energy includes rev-vdW-DF2's change with spin less the clean slab's, of -0.01 eV.", "SiCl2F2* had the program's warning on its electronic state: unconfirmed state.", "Cl* has no spin in r²SCAN+rVV10, which would make the slab a stronger magnet. Its energy includes rev-vdW-DF2's change with spin less the clean slab's, of -0.03 eV.", "Cl* had the program's warning on its electronic state: unconfirmed state.", "SiClF2* has no spin in r²SCAN+rVV10, which would make the slab a stronger magnet. Its energy includes rev-vdW-DF2's change with spin less the clean slab's, of -0.01 eV.", "SiClF2* had the program's warning on its electronic state: unconfirmed state.", "The top has no spin in r²SCAN+rVV10, which would make the slab a stronger magnet. Its energy includes rev-vdW-DF2's change with spin less the clean slab's, of -0.02 eV.", "The top had the program's warning on its electronic state: unconfirmed state.", "On PET-MAD the molecule broke as it landed in 18 of 112 tries, so it probably also has a faster way to split than this one."]}, "run_times": ["a search for a fragment's poses with the learned potential PET-MAD (95 atoms): 1,429 s on 16 vCPUs (Intel Xeon).", "a search for a step's saddles with the learned potential PET-MAD (95 atoms): 897 s on 16 vCPUs (AMD EPYC).", "rev-vdW-DF2 search for a saddle and its ends in our DFT code, with the learned potential PET-MAD choosing the steps, 3 runs (95 atoms): 691 to 12,766 s each on 16 vCPUs (AMD EPYC, Intel Xeon).", "rev-vdW-DF2 relaxation of a slab in our DFT code (90 atoms): 360 s on 16 vCPUs (AMD EPYC).", "rev-vdW-DF2 single point on a slab in our DFT code, with a search for lower electronic states, 5 runs (90 to 95 atoms): 38 to 9,352 s each on 16 vCPUs (AMD EPYC, Intel Xeon).", "r²SCAN+rVV10 single point on a slab in our DFT code, with a search for lower electronic states, 2 runs (90 to 95 atoms): 320 to 334 s each on 16 vCPUs (Intel Xeon).", "optB88-vdW single point on a slab in our DFT code, with a search for lower electronic states, 2 runs (90 to 95 atoms): 889 to 2,339 s each on 16 vCPUs (AMD EPYC, Intel Xeon).", "RPBE single point on a slab in our DFT code, with a search for lower electronic states, 2 runs (90 to 95 atoms): 994 to 1,175 s each on 16 vCPUs (AMD EPYC).", "searches for saddles and their ends with a learned potential, and not DFT (95 atoms): 31 s on one shared H100.", "rev-vdW-DF2 force constants of an adsorbate by finite differences in our DFT code (95 atoms): 943 s on 16 vCPUs (AMD EPYC)."]}